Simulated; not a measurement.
{"formula": "LaBiSe3", "space_group": "Pnma", "property": "electric field gradients and quadrupole couplings", "method": {"name": "r²SCAN+rVV10", "program": "dft", "known_error": "In our tests on 74 crystals, 83 quadrupole couplings of various elements lay typically 10% from the measured ones, and within 25% four times in five, though small ones can be far off."}, "notes": ["The gradients are for atoms at rest. Vzz is the tensor's principal value of largest size. A coupling is the size of eQVzz/h, for the isotope's tabulated quadrupole moment Q (Stone, IAEA, INDC(NDS)-0833, 2021, and for Bi arXiv:2503.19488). A site's number counts its element's sites in the structure's order. The gradients are calculated with harder PAW data than usual, which can change the gradients at elements other than Bi by about a tenth.", "Spin–orbit coupling is left out, which can move the gradients at and beside Bi. In our tests it moved some heavy elements' by next to nothing, and Bi's in Bi₂Se₃ by over half.", "The remaining notes are on the crystal's structure and ground state.", "Without spin–orbit coupling, the gap in r²SCAN+rVV10 of a compound of Pb, Bi or Po can be far wider than the real one, as it is in PbTe and Bi₂Te₃.", "With spin–orbit coupling a gap in r²SCAN+rVV10 is usually too narrow, so it needn't be nearer the real one than the gap without."], "caution": "The crystal's structure or ground state is in some doubt; see the notes after the results.", "structure": {"cell": {"a": 8.023, "b": 4.188, "c": 16.242}, "sites": [["La", "4c", 0.1319, 0.25, 0.1987], ["Bi", "4c", 0.2806, 0.25, 0.9547], ["Se", "4c", 0.0039, 0.25, 0.3933], ["Se", "4c", 0.1559, 0.25, 0.7818], ["Se", "4c", 0.3742, 0.25, 0.5643]], "relaxed_in": "r²SCAN+rVV10", "starting_structure": "a calculated one from the Alexandria database"}, "values": {"sites": {"La": {"Vzz_1e21_V_per_m2": -8.11, "asymmetry": 0.33, "isotope": "139La", "quadrupole_coupling_size_MHz": 40.4, "highest_NQR_line_MHz": 8.56}, "Bi": {"Vzz_1e21_V_per_m2": 13.1, "asymmetry": 0.09, "Vzz_axis": "towards a neighbouring Se", "isotope": "209Bi", "quadrupole_coupling_size_MHz": 133, "highest_NQR_line_MHz": 22.2}, "Se1": {"Vzz_1e21_V_per_m2": -4.16, "asymmetry": 0.01}, "Se2": {"Vzz_1e21_V_per_m2": 7.36, "asymmetry": 0.62}, "Se3": {"Vzz_1e21_V_per_m2": -8.64, "asymmetry": 0.54}}}, "ground_state": {"method": "r²SCAN+rVV10", "program": "dft", "energy_above_hull_meV_per_atom": 22, "magnetic_order": "none"}, "notes_on_the_results": {"notes": ["Among the atoms of Bi, Vzz lies along 2 different directions.", "By Löwdin's projections, Bi's p orbital along the axis of Vzz holds 0.73 electrons, and the two across it 0.76 each on average. These counts move charge from anions to cations, so they compare only between sites with like neighbours, and to about 0.03 electron. In our tests an imbalance of under 0.2 electron followed the gradient poorly.", "The remaining notes are on the crystal's structure and ground state.", "The ground state's band edges weren't searched for again with spin–orbit coupling, so its gap with that may be too wide."]}, "run_times": {"this_property": ["r²SCAN+rVV10 single point with electric field gradients (20 atoms, 80 k-points, 800 eV cutoff): 97 s on 16 vCPUs (Intel Xeon).", "r²SCAN+rVV10 single point (20 atoms, 80 k-points): 44 s on 16 vCPUs (Intel Xeon).", "Together these used 38 vCPU-minutes."]}}